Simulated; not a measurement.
{"formula": "Ta4Nb5Rh2", "space_group": "C2/m", "property": "plasma frequency and Fermi velocity", "method": {"name": "r²SCAN", "program": "The DFT code and BoltzTraP2 26.3.1", "known_error": "In our tests on 28 metals, its plasma frequencies missed the measured ones by 13% in the median and were mostly too high, most of all in the magnets Fe and FeSn, at 1.7 and 2.6 times the measured."}, "notes": ["BoltzTraP2 interpolated the bands from 2269 irreducible k-points. The sums over the Fermi surface are at 300 K, without spin–orbit coupling. The plasma frequency is Drude's, unscreened. All electrons are taken to have one mean free path λ, which isn't calculated. Correlations that make electrons heavier are left out."], "values": {"plasma_frequency_eV": 4.14, "rms_fermi_velocity_1e5_m_per_s": 4.39, "resistivity_times_mean_free_path_1e-16_ohm_m2": 14.2, "lowest_plasma_frequency_eV": 3.36, "highest_plasma_frequency_eV": 4.52, "resistivity_times_mean_free_path_along_best_axis_1e-16_ohm_m2": 12.2, "resistivity_times_mean_free_path_along_worst_axis_1e-16_ohm_m2": 19.5}, "structure": {"cell": {"a": 16.416, "b": 3.304, "c": 7.214, "beta": 104.95}, "sites": [["Ta", "4i", 0.182, 0, 0.9052], ["Ta", "4i", 0.4554, 0, 0.2799], ["Nb", "2a", 0, 0, 0], ["Nb", "4i", 0.2731, 0, 0.367], ["Nb", "4i", 0.3669, 0, 0.8214], ["Rh", "4i", 0.0888, 0, 0.4557]], "relaxed_in": "r²SCAN", "starting_structure": "a calculated one from the Alexandria database"}, "ground_state": {"method": "r²SCAN", "program": "dft", "energy_above_hull_meV_per_atom": 32, "magnetic_order": "none"}, "notes_on_the_results": {"notes": ["The plasma frequency is 4.52 eV along b, 4.43 at 19° from c and 3.36 at 19° from the normal to the bc plane, with a root mean square of 4.14. On their own k-mesh, these sums have 0.58 states per eV and atom at the Fermi level.", "The resistivity times λ is 12.2 × 10⁻¹⁶ Ω m² along b, 12.7 at 22° from c and 19.5 at 11° from [101], with a harmonic mean of 14.2."]}, "run_times": {"this_property": ["r²SCAN single point with band energies, 8 runs (11 atoms, 240 k-points): from 14 s (bands at 128 k-points) to 39 s (bands at 1,135 k-points) on 16 vCPUs, summing to 3.3 min.", "BoltzTraP2, band interpolation and Boltzmann transport, 4 runs (11 atoms): from 3 s (10 bands, 128 irreducible k-points) to 22 s (11 bands, 2,269 irreducible k-points) on 4 vCPUs (Intel Xeon), summing to 35 s.", "Together these used 55 vCPU-minutes."]}}